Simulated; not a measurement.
{"formula": "AgRuO3", "space_group": "R-3", "property": "band gap", "method": {"name": "HSE06, without phonons or spin–orbit coupling", "program": "dft", "known_error": "In our one test on a magnet of a 4d or 5d metal HSE06's gap was about 2 eV wider than the measured one, and in 44 magnetic insulators of 3d metals it missed by 0.7 eV on average."}, "notes": ["HSE06's band edges were sought on its k-mesh, at points where the ground state's bands lie at or near their edges, and where its own levels pointed to a narrower gap. So a place that symmetry doesn't fix is usually taken from those bands, and is only rough.", "Coordinates of k are in the reciprocal axes of the conventional cell.", "The remaining notes are on the crystal's structure and ground state.", "r²SCAN can choose the wrong magnetic order, or give one to a crystal that really has none."], "caution": "Some of these results are doubtful; see the notes after them.", "structure": {"cell": {"a": 5.244, "c": 15.988}, "sites": [["Ag", "6c", 0, 0, 0.1382], ["Ru", "6c", 0, 0, 0.3377], ["O", "18f", 0.0065, 0.3843, 0.9334]], "relaxed_in": "r²SCAN", "starting_structure": "a calculated one from the Open Quantum Materials Database"}, "values": {"band_gap_eV": 1.61, "gap_type": "direct", "valence_top_at": "near k = (0.3, 0.34, 0.05)", "conduction_bottom_at": "near k = (0.3, 0.34, 0.05)", "least_direct_gap_eV": 1.61}, "ground_state": {"method": "r²SCAN", "program": "dft", "energy_above_hull_meV_per_atom": 0, "band_gap_eV": 0.57, "magnetic_order": "antiferromagnetic"}, "notes_on_the_results": {"notes": ["The valence bands are as high at a point near k = (0.32, 0.33, 0.39), to within 0.01 eV.", "HSE06 can hold up moments and open a false gap in a compound of a 4d or 5d metal that is really a metal, as many ruthenates and molybdates are.", "The remaining notes are on the crystal's structure and ground state.", "The ground state leaves out spin–orbit coupling, which is strong on Ru, and can change or remove the moments, and with them the order and any gap."]}, "run_times": {"this_property": ["HSE06 single point with band energies (10 atoms, 4×4×4 k-mesh, bands at 4 k-points, spin-polarised): 45 s on 16 vCPUs (AMD EPYC)."]}}